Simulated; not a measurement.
{"formula": "C8H16N6O6S2", "space_group": "P-1", "property": "relaxed structure and formation energy", "method": {"name": "r²SCAN+rVV10", "program": "dft", "known_error": "On molecular and organic crystals with hydrogen in our tests, none with a Hubbard U, it put 14 formation energies 0.1 eV per atom below their measured enthalpies, and made volumes 5% too small, on average. Its competing phases and elements may have used any of our builds. Put on one zero, their energies agreed within 0.13 meV per atom in nine of ten, but about one magnetic run in fifty ended in another state."}, "notes": ["The hull is built from a list of measured and predicted phases of these elements, in the same method. Most of those were relaxed by a learned potential and then loosely by DFT, which in a few left the potential's cell as it was.", "The formation energy leaves out zero-point energy, which matters with so much hydrogen, and in our tests those of compounds rich in N–H bonds lay 0.06 to 0.19 eV per atom below their measured enthalpies.", "The cohesive energy is relative to free atoms, and not to free molecules.", "An organic compound can lie far above the hull and still keep, since its bonds change only over high barriers.", "The groups are judged by their atoms' distances, and leave out bonds to metals.", "A label such as C1 counts that element's sites, in the structure's order.", "The formation energy is relative to graphite, H₂ molecules, O₂ molecules, N₂ molecules and orthorhombic S₈.", "Our list of phases has no other structure of this formula, so none was compared.", "In a crystal of molecules, the gap in r²SCAN+rVV10 was typically 35 to 45% narrower than by G₀W₀ in our tests."], "structure": {"cell": {"a": 6.752, "b": 6.916, "c": 7.837, "alpha": 84.89, "beta": 71.75, "gamma": 85.64}, "sites": [["C", "2i", 0.0655, 0.1056, 0.1111], ["C", "2i", 0.1306, 0.851, 0.9096], ["C", "2i", 0.1969, 0.9573, 0.0216], ["C", "2i", 0.408, 0.3098, 0.6667], ["H", "2i", 0.0999, 0.3909, 0.7817], ["H", "2i", 0.152, 0.2708, 0.5895], ["H", "2i", 0.2313, 0.734, 0.8407], ["H", "2i", 0.3, 0.7676, 0.4975], ["H", "2i", 0.3493, 0.9258, 0.0382], ["H", "2i", 0.3673, 0.4147, 0.9115], ["H", "2i", 0.3752, 0.603, 0.2251], ["H", "2i", 0.4906, 0.2033, 0.4207], ["O", "2i", 0.0052, 0.7475, 0.5784], ["O", "2i", 0.1667, 0.4472, 0.1474], ["O", "2i", 0.3558, 0.1695, 0.2492], ["N", "2i", 0.2046, 0.3114, 0.6883], ["N", "2i", 0.4557, 0.7579, 0.4804], ["N", "2i", 0.473, 0.3734, 0.795], ["S", "2i", 0.1527, 0.2525, 0.2442]], "relaxed_in": "r²SCAN+rVV10", "before_relaxation": {"source": "a measured one from the Crystallography Open Database", "space_group": "P-1", "cell": {"a": 6.732, "b": 7.073, "c": 7.952, "alpha": 86.21, "beta": 72.6, "gamma": 85.65}, "sites": [["C", "2i", 0.0654, 0.1074, 0.1094], ["C", "2i", 0.1311, 0.8517, 0.9129], ["C", "2i", 0.1969, 0.9601, 0.0233], ["C", "2i", 0.4043, 0.3097, 0.6677], ["H", "2i", 0.1123, 0.3473, 0.7809], ["H", "2i", 0.1605, 0.2624, 0.6056], ["H", "2i", 0.2175, 0.7526, 0.8544], ["H", "2i", 0.3271, 0.7522, 0.4907], ["H", "2i", 0.3277, 0.9343, 0.0394], ["H", "2i", 0.3777, 0.416, 0.8889], ["H", "2i", 0.4012, 0.6242, 0.2162], ["H", "2i", 0.4992, 0.2023, 0.4415], ["O", "2i", 0.0057, 0.7424, 0.5862], ["O", "2i", 0.1666, 0.4423, 0.1482], ["O", "2i", 0.3543, 0.1738, 0.25], ["N", "2i", 0.202, 0.306, 0.687], ["N", "2i", 0.4584, 0.7542, 0.4775], ["N", "2i", 0.4678, 0.3748, 0.7952], ["S", "2i", 0.1522, 0.2548, 0.2421]]}}, "values": {"formation_energy_eV_per_atom": -0.497, "energy_above_hull_meV_per_atom": 109, "cohesive_energy_eV_per_atom": 4.47, "band_gap_eV": 4.38, "gap_is_direct": false, "least_direct_gap_eV": 4.45, "density_g_per_cm3": 1.71, "volume_Å3_per_atom": 9.1, "magnetic_order": "none", "covalent_groups_of_non_metals_per_formula_unit": {"C6H4O6S2": 1, "CH6N3": 2}, "dimensions_of_bonding": 0, "is_polar": false, "nearest_neighbours_Å": {"H–N": 1.01, "C–H": 1.08, "C–N": 1.33, "C–C": 1.39, "O–S": 1.46}, "neighbours": {"C1": "2 C at 1.39 Å (121° apart) and 1 S at 1.77 Å", "C2 and C3": "1 H at 1.08 Å and 2 C at 1.39 Å (C–C–C 119 to 120°)", "C4": "3 N at 1.33 Å", "H1, H2, H4, H6 and H8": "1 N at 1.01 to 1.02 Å, facing 1 O at 1.88 to 2.00 Å (N–H···O 148 to 170°)", "H3 and H5": "1 C at 1.08 Å", "H7": "1 N at 1.01 Å, facing 1 O at 2.10 Å (N–H···O 145°)", "O1, O2 and O3": "1 S at 1.46 to 1.48 Å", "N1, N2 and N3": "2 H at 1.01 to 1.02 Å (115 to 120° apart) and 1 C at 1.33 Å", "S": "3 O (2 at 1.46 and 1 at 1.48 Å) and 1 C at 1.77 Å"}, "lowest_mixture_of_other_formulas": [{"formula": "(NH4)2SO4", "space_group": "Pna2_1", "share_of_atoms": 0.366, "formation_energy_eV_per_atom": -0.92, "structure_is_from": "the Materials Project"}, {"formula": "NH4CH2O2N", "space_group": "Ibam", "share_of_atoms": 0.331, "formation_energy_eV_per_atom": -0.731, "structure_is_from": "the Materials Project"}, {"formula": "C", "share_of_atoms": 0.18}, {"formula": "(NH4)2S5", "space_group": "P2_1/c", "share_of_atoms": 0.085, "formation_energy_eV_per_atom": -0.3, "structure_is_from": "the Materials Project"}, {"formula": "N2", "space_group": "P4_2/mnm", "share_of_atoms": 0.038, "formation_energy_eV_per_atom": -0.047, "structure_is_from": "the Materials Project"}], "energy_above_that_mixture_meV_per_atom": 109}, "measured": ["Measured at 296 K: a = 6.732 Å, b = 7.073 Å, c = 7.952 Å, α = 86.21°, β = 72.60° and γ = 85.65° (Abe et al., CrystEngComm, 2021; COD 7241968). The relaxed volume is 3.9% smaller. In the measured cell, the relaxed fractional coordinates put every atom but H within 0.08 Å of its measured place, and every H within 0.32 Å. A measured place of H is often rough, above all where it was found with X-rays, which hardly see H and put it too near the atom that it is bonded to.", "Measured: volume 9.47 Å³/atom (296 K, diffraction)."], "notes_on_the_results": {"notes": ["DFT reaches this structure both by itself and after a learned potential has taken the relaxation's first steps. No distortion of lower symmetry was looked for, except any that an order of spins or orbitals brings, so the crystal may be unstable against one.", "The strongest bonds, judged by their lengths, form separate C₆H₄O₆S₂ and CH₆N₃ groups, and the shortest contact between those is H–O at 1.88 Å. Between atoms other than H it is O–N at 2.89 Å.", "No moments survive from a start with parallel spins.", "The band gap is indirect, from the zone-boundary point k = (0.5, 0.5, 0) to the zone-boundary point k = (0.5, 0, 0). The least direct gap lies at a point near k = (0.5, −0.05, 0.2). Here k is in the reciprocal axes of the conventional cell."]}, "run_times": {"relaxation_and_ground_state": ["The learned potential PET-MAD, first guess at the structure, which DFT may not use (38 atoms): 16 s on 4 vCPUs (Intel Xeon).", "r²SCAN+rVV10 single point, 2 runs (38 atoms, spin-polarised): 10 s (24 k-points) and 11 s (32 k-points) on 16 vCPUs (AMD EPYC).", "r²SCAN+rVV10 relaxation, 5 runs (38 atoms): from 8 s (36 k-points, 2 steps) to 22 s (24 k-points, 13 steps) on 16 vCPUs (AMD EPYC), summing to 83 s.", "r²SCAN+rVV10 single point with band energies, 3 runs (38 atoms, 36 k-points): from 7 s (bands at 15 k-points) to 12 s (bands at 118 k-points) on 16 vCPUs (AMD EPYC), summing to 29 s.", "Together these used 37 vCPU-minutes."]}}